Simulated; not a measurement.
{"material": "amorphous SiO₂/largely crystalline HfO₂ with an oxide layer of 50% Be and 50% P", "family": "dipole layers between amorphous silica and largely crystalline hafnia", "design": {"dopant": "Be", "codopant": "P", "share": 50}, "added_cations_1e14_per_cm2": {"Be": 3.63, "P": 3.63}, "method": "Learned potentials made this structure. NEP89 quenched the two films, and PET-MAD relaxed them, and then, with every mass set to 25 u, melted the middle of the stack at 5000 K, held it at 3200 K for 4.5 ps, cooled it to 1400 K in 9 ps and then to 100 K, and relaxed it. r²SCAN at 500 eV (PAW, Γ point, dipole correction) then relaxed it for up to 12 steps, towards 0.12 eV/Å. Atoms tagged 0 stayed where the potentials put them, and those tagged 2 moved as one body. The undoped stacks' and crystalline oxides' values were calculated beforehand in the DFT code, with the same PAW files. A threshold shift is the vacuum step of a blank, which is the same stack with a layer of HfO₂, less this stack's. In trials with P alone, no chain of bonds joined the silica to the hafnia in 3 of 16 cells. The shift of such a cell is that of two separate faces with the oxide between them, and not of a bonded gate stack.", "check_against_measurements": "This method missed its check: for six elements, differences between mean shifts were 0.32 V off, where 0.25 was allowed and predicting no change gives 0.44. That supports a large change's direction, and not its size. The other quantities are unchecked. No measured shift was compared for Be. No measured shift was compared for P.", "limits": "There is no silicon channel, gate metal or fixed charge, and the layer was put at the interface by hand. The potentials have no explicit long-range electrostatics. PET-MAD's energies favour large dipoles more than r²SCAN's do, so it probably exaggerates differences between layers. The slab's free faces can set its gap. The melt's height is fixed by an assumed volume for each oxide, which the added thickness mostly repeats.", "note": "This is one small glass. Its step scatters from glass to glass by 0.6 to 1.2 V, depending on the layer, so only the mean of many is a prediction. A state's shares are as the DFT code divides it among the atoms, and another division would give other shares.", "zero_of_the_shifts": "The blank only adds HfO₂ to HfO₂, which should shift nothing, yet its vacuum step lies 0.26 ± 0.05 V from that of the stack with no layer, for an unknown cause. So the zero of these shifts is unsure by about that much, and those from the blank were mostly more negative than the measured ones. This layer's mean shift is negative from the blank and positive from the stack with no layer, so the calculation doesn't show which way it moves a threshold.", "threshold_shift_of_all_cells_V": {"mean": -0.254, "standard_error": 0.106, "cells": 126, "mean_from_the_stack_with_no_layer": 0.026}, "r2SCAN": {"vacuum_step_hafnia_less_silica_eV": -2.119, "slab_gap_eV": 3.831, "highest_filled_state_shares": {"O": 0.94, "Si": 0.03, "Hf": 0.0, "Be": 0.02, "P": 0.0}, "lowest_empty_state_shares": {"O": 0.4, "Si": 0.0, "Hf": 0.6, "Be": 0.0, "P": 0.0}, "threshold_shift_V": 1.153, "largest_force_left_eV_per_angstrom": 0.094, "dopants": {"Be": {"effective_coordination_number": 3.11, "oxygen_bond_angstrom": 1.556, "share_of_its_oxygens_on_Si": 0.36, "share_of_its_oxygens_on_Hf": 0.27}, "P": {"effective_coordination_number": 3.92, "oxygen_bond_angstrom": 1.536, "share_of_its_oxygens_on_Si": 0.13, "share_of_its_oxygens_on_Hf": 0.47}}, "Si_O_Si_bridges": 44, "oxygens_on_one_Si": 8, "O_O_bonds": 0}, "HSE06_on_that_structure": {"vacuum_step_hafnia_less_silica_eV": -2.229, "slab_gap_eV": 4.984}, "structure_from_the_learned_potentials": {"cell_angstrom": [10.5, 10.5, 29.0], "elements": "O Si Si Si O O O Si O O O O O O O Si O O Si Si O O Si O O Si O O Si O Si O Si O Si O O O Si O O O O O Si Si O O O Si O O O O Si O O Si O O O O O Si O Si O Si Si Si O O O O Hf O O O Hf Hf O Hf O Hf Hf O O Hf O O O O Hf O O O O Hf Hf O O O Hf O O Hf O O O O Hf O Hf Hf O O Hf Hf Hf O O O O O O O O O Hf O O Hf Hf Hf Hf O O O O Hf O O O O Be Be P P O O O O P O Be O O O O O O P Be O O O", "tags": "0001010110010101001110110111000101111000000100001001010101111010110001011212121111122222121211121222222211212221121212112122121111212212112221111111111111111111111111", "positions_angstrom": [[7.743, 0.365, 5.598], [9.655, 6.299, 8.217], [7.18, 1.645, 6.473], [8.696, 6.438, 11.09], [1.966, 5.513, 5.8], [2.531, 3.8, 9.684], [10.245, 7.582, 7.432], [2.136, 9.578, 10.394], [1.543, 0.528, 10.874], [6.762, 8.245, 5.404], [7.498, 1.3, 8.051], [9.567, 0.49, 10.416], [8.402, 5.485, 7.566], [5.276, 5.792, 15.215], [0.429, 5.288, 8.139], [8.998, 0.66, 11.932], [3.124, 0.401, 6.825], [3.268, 7.054, 7.563], [0.689, 7.128, 14.834], [2.47, 4.343, 11.205], [5.952, 6.024, 12.49], [9.973, 4.476, 5.847], [4.739, 6.124, 11.444], [3.792, 7.302, 12.096], [5.882, 6.712, 7.391], [0.953, 7.051, 11.877], [7.534, 7.545, 11.24], [7.029, 9.901, 10.122], [1.796, 0.036, 7.695], [5.55, 1.588, 6.274], [4.544, 6.226, 8.149], [1.236, 8.345, 10.952], [3.195, 3.532, 8.241], [9.288, 6.796, 9.653], [9.299, 3.496, 11.624], [8.385, 2.179, 12.013], [8.459, 4.804, 11.126], [1.057, 1.199, 8.589], [6.973, 10.341, 8.6], [4.412, 6.795, 5.264], [4.245, 4.676, 7.767], [9.366, 8.758, 5.413], [4.045, 2.17, 8.35], [3.985, 4.721, 11.578], [7.913, 9.271, 5.993], [8.308, 4.665, 6.169], [7.144, 5.593, 5.366], [2.264, 9.379, 8.74], [2.003, 3.288, 12.284], [2.872, 6.86, 5.985], [5.365, 10.351, 8.242], [4.831, 6.408, 9.783], [7.734, 9.245, 7.642], [3.547, 9.643, 11.161], [6.051, 6.814, 5.779], [10.406, 2.877, 10.539], [7.751, 3.126, 6.143], [7.071, 9.06, 11.505], [10.254, 0.508, 12.985], [3.658, 9.305, 13.926], [1.386, 7.373, 13.408], [1.903, 3.441, 7.229], [9.856, 6.827, 12.131], [0.908, 4.65, 6.706], [1.545, 5.704, 11.233], [4.136, 8.847, 12.433], [0.64, 10.018, 6.724], [0.274, 8.526, 6.232], [4.538, 0.976, 7.392], [0.416, 1.368, 10.063], [1.712, 7.989, 5.595], [8.077, 9.95, 12.401], [0.931, 5.889, 17.905], [2.226, 5.782, 21.914], [10.297, 2.286, 19.542], [10.199, 2.287, 21.708], [7.038, 7.702, 14.415], [2.227, 9.282, 21.917], [4.187, 2.185, 19.722], [4.786, 5.685, 19.601], [5.716, 2.312, 18.493], [10.295, 5.822, 19.598], [3.528, 9.078, 17.372], [3.693, 9.281, 23.314], [6.357, 0.538, 22.213], [7.472, 2.289, 21.915], [4.944, 5.787, 21.73], [6.357, 7.536, 22.213], [0.188, 2.446, 17.647], [4.988, 0.535, 23.687], [1.013, 7.488, 20.037], [7.803, 4.038, 23.731], [10.32, 9.194, 19.551], [6.428, 4.388, 20.047], [0.692, 4.024, 20.092], [7.47, 9.288, 21.918], [7.598, 2.166, 16.94], [3.692, 2.281, 23.315], [8.949, 2.286, 23.295], [10.242, 7.537, 23.662], [7.801, 0.539, 23.73], [10.198, 5.786, 21.708], [3.691, 5.781, 23.312], [4.944, 9.287, 21.731], [0.898, 9.037, 17.981], [2.812, 9.778, 15.619], [2.544, 7.531, 23.731], [8.577, 9.801, 18.621], [2.545, 4.031, 23.73], [4.988, 7.533, 23.688], [1.113, 0.532, 22.196], [9.114, 4.663, 18.367], [2.201, 7.559, 17.964], [1.112, 4.031, 22.193], [3.458, 0.331, 19.754], [2.544, 0.531, 23.736], [7.328, 3.712, 18.372], [8.949, 5.785, 23.295], [0.332, 4.215, 16.794], [5.968, 5.178, 17.607], [10.243, 4.033, 23.663], [8.003, 7.149, 16.647], [10.24, 0.536, 23.663], [4.988, 4.035, 23.689], [6.197, 7.501, 19.831], [4.945, 2.288, 21.732], [6.093, 0.365, 20.114], [6.091, 9.495, 17.938], [4.625, 9.316, 19.462], [3.64, 7.456, 19.48], [2.227, 2.28, 21.917], [7.494, 8.049, 18.367], [1.112, 7.532, 22.193], [8.948, 9.286, 23.295], [7.097, 0.748, 18.393], [7.471, 5.787, 21.916], [9.016, 7.424, 19.489], [8.321, 2.142, 19.394], [7.802, 7.536, 23.73], [6.357, 4.037, 22.214], [10.198, 9.286, 21.708], [3.687, 4.153, 19.888], [0.582, 0.529, 20.05], [10.036, 3.953, 13.02], [8.748, 2.273, 15.937], [6.149, 6.402, 13.929], [3.214, 2.685, 16.536], [0.079, 0.887, 14.462], [3.052, 2.415, 18.008], [9.32, 3.664, 15.616], [3.725, 5.872, 17.301], [0.87, 2.171, 14.408], [4.828, 5.178, 16.501], [0.955, 10.284, 15.054], [0.925, 3.187, 13.26], [1.785, 7.786, 15.852], [4.536, 3.619, 16.258], [9.28, 1.005, 15.244], [9.642, 7.821, 14.919], [5.715, 9.089, 12.33], [0.36, 5.554, 15.095], [8.251, 7.104, 15.103], [9.532, 4.69, 14.417], [3.373, 1.356, 15.795], [8.309, 5.693, 14.52], [2.138, 3.644, 16.064]]}, "structure_after_r2SCAN": {"cell_angstrom": [10.5, 10.5, 29.0], "elements": "O Si Si Si O O O Si O O O O O O O Si O O Si Si O O Si O O Si O O Si O Si O Si O Si O O O Si O O O O O Si Si O O O Si O O O O Si O O Si O O O O O Si O Si O Si Si Si O O O O Hf O O O Hf Hf O Hf O Hf Hf O O Hf O O O O Hf O O O O Hf Hf O O O Hf O O Hf O O O O Hf O Hf Hf O O Hf Hf Hf O O O O O O O O O Hf O O Hf Hf Hf Hf O O O O Hf O O O O Be Be P P O O O O P O Be O O O O O O P Be O O O", "tags": "0001010110010101001110110111000101111000000100001001010101111010110001011212121111122222121211121222222211212221121212112122121111212212112221111111111111111111111111", "positions_angstrom": [[7.743, 0.365, 5.598], [9.655, 6.299, 8.217], [7.18, 1.645, 6.473], [8.79, 6.383, 11.124], [1.966, 5.513, 5.8], [2.543, 3.766, 9.68], [10.245, 7.582, 7.432], [2.198, 9.523, 10.389], [1.637, 0.483, 10.858], [6.762, 8.245, 5.404], [7.498, 1.3, 8.051], [9.644, 0.428, 10.418], [8.402, 5.485, 7.566], [5.599, 5.553, 15.102], [0.429, 5.288, 8.139], [9.121, 0.587, 11.947], [3.124, 0.401, 6.825], [3.268, 7.054, 7.563], [0.95, 6.948, 14.791], [2.597, 4.277, 11.202], [6.127, 5.916, 12.399], [9.973, 4.476, 5.847], [4.874, 6.044, 11.403], [3.942, 7.191, 12.115], [5.882, 6.712, 7.391], [1.064, 6.98, 11.851], [7.667, 7.531, 11.268], [7.084, 9.892, 10.121], [1.796, 0.036, 7.695], [5.55, 1.588, 6.274], [4.544, 6.226, 8.149], [1.308, 8.274, 10.923], [3.195, 3.532, 8.241], [9.347, 6.743, 9.678], [9.424, 3.426, 11.653], [8.531, 2.108, 12.085], [8.581, 4.741, 11.189], [1.057, 1.199, 8.589], [6.973, 10.341, 8.6], [4.412, 6.795, 5.264], [4.245, 4.676, 7.767], [9.366, 8.758, 5.413], [4.045, 2.17, 8.35], [4.131, 4.635, 11.505], [7.913, 9.271, 5.993], [8.308, 4.665, 6.169], [7.144, 5.593, 5.366], [2.264, 9.379, 8.74], [2.196, 3.198, 12.281], [2.872, 6.86, 5.985], [5.365, 10.351, 8.242], [4.884, 6.405, 9.764], [7.734, 9.245, 7.642], [3.609, 9.533, 11.162], [6.051, 6.814, 5.779], [10.502, 2.818, 10.559], [7.751, 3.126, 6.143], [7.174, 9.038, 11.494], [10.437, 0.347, 12.917], [3.815, 9.171, 13.922], [1.566, 7.29, 13.36], [1.903, 3.441, 7.229], [9.978, 6.751, 12.14], [0.908, 4.65, 6.706], [1.672, 5.631, 11.241], [4.251, 8.744, 12.408], [0.64, 10.018, 6.724], [0.274, 8.526, 6.232], [4.538, 0.976, 7.392], [0.486, 1.316, 10.076], [1.712, 7.989, 5.595], [8.154, 9.923, 12.421], [1.335, 5.624, 17.779], [2.675, 5.523, 21.769], [10.718, 2.035, 19.393], [10.648, 2.028, 21.562], [7.311, 7.528, 14.35], [2.676, 9.024, 21.772], [4.566, 1.959, 19.606], [5.21, 5.428, 19.466], [6.113, 2.063, 18.436], [10.72, 5.565, 19.462], [3.923, 8.818, 17.302], [4.142, 9.022, 23.169], [6.806, 0.279, 22.067], [7.921, 2.03, 21.77], [5.394, 5.528, 21.585], [6.806, 7.277, 22.067], [0.583, 2.195, 17.501], [5.437, 0.276, 23.542], [1.456, 7.242, 19.879], [8.252, 3.779, 23.586], [10.743, 8.959, 19.397], [6.862, 4.138, 19.916], [1.123, 3.763, 19.956], [7.919, 9.029, 21.772], [7.883, 1.936, 16.811], [4.142, 2.022, 23.169], [9.398, 2.027, 23.15], [10.691, 7.278, 23.516], [8.25, 0.28, 23.585], [10.647, 5.526, 21.562], [4.14, 5.522, 23.167], [5.393, 9.028, 21.586], [1.347, 8.833, 17.847], [3.026, 9.567, 15.626], [2.994, 7.272, 23.585], [9.002, 9.56, 18.486], [2.994, 3.772, 23.585], [5.437, 7.274, 23.542], [1.562, 0.272, 22.05], [9.526, 4.409, 18.273], [2.609, 7.29, 17.886], [1.562, 3.772, 22.047], [3.887, 0.085, 19.639], [2.993, 0.272, 23.59], [7.73, 3.454, 18.231], [9.398, 5.526, 23.149], [0.676, 3.975, 16.667], [6.344, 4.887, 17.466], [10.692, 3.774, 23.518], [8.268, 6.869, 16.572], [10.689, 0.277, 23.518], [5.437, 3.776, 23.543], [6.631, 7.257, 19.734], [5.394, 2.029, 21.586], [6.547, 0.079, 19.98], [6.506, 9.241, 17.798], [5.039, 9.062, 19.307], [4.079, 7.194, 19.38], [2.676, 2.021, 21.771], [7.906, 7.819, 18.277], [1.561, 7.273, 22.047], [9.397, 9.027, 23.15], [7.503, 0.494, 18.256], [7.92, 5.528, 21.77], [9.464, 7.18, 19.338], [8.745, 1.881, 19.24], [8.252, 7.277, 23.584], [6.806, 3.778, 22.068], [10.647, 9.027, 21.562], [4.095, 3.927, 19.807], [1.011, 0.284, 19.904], [10.244, 3.823, 13.011], [9.003, 2.076, 15.798], [6.384, 6.259, 13.834], [3.549, 2.471, 16.43], [0.312, 0.683, 14.388], [3.419, 2.242, 17.914], [9.578, 3.475, 15.57], [4.101, 5.611, 17.206], [1.091, 1.979, 14.352], [5.187, 4.918, 16.385], [1.19, 10.078, 14.965], [1.115, 3.031, 13.231], [2.088, 7.552, 15.792], [4.89, 3.362, 16.132], [9.515, 0.784, 15.172], [9.901, 7.626, 14.911], [5.816, 9.03, 12.311], [0.636, 5.365, 15.022], [8.509, 6.9, 15.028], [9.781, 4.519, 14.389], [3.657, 1.122, 15.728], [8.564, 5.505, 14.426], [2.497, 3.443, 15.932]]}, "run_times": ["melt and quench of 2 cells with the learned potential PET-MAD, 64 runs (166 atoms): 2,256 to 5,092 s each on 4 vCPUs (AMD EPYC, Intel Xeon).", "r²SCAN relaxation, 126 runs (166 atoms): 120 to 810 s each on 16 vCPUs (AMD EPYC, Intel Xeon).", "HSE06 single point, 4 runs (166 atoms): 592 to 668 s each on 16 vCPUs (AMD EPYC, Intel Xeon)."]}